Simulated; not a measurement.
{"formula": "Sc3ZrC2S2", "space_group": "P3m1", "property": "Bader charges", "method": {"name": "r²SCAN, with Bader's analysis of the density", "program": "our DFT code", "known_error": "In our tests on over 100 crystals, our DFT code's and VASP's mean charges of an element differed by 0.01 e in the median, and by about 0.3 e at most, in perchlorates, where our DFT code's match a calculation with all the electrons."}, "notes": ["A Bader charge is not an oxidation state: in a salt it's usually smaller, and in an alloy it also counts how the atoms share the space.", "Our own script averages the atoms' charges, and gives any maximum of the density on a bond between two like atoms of a non-metal or metalloid to those atoms.", "Electrons between the atoms, as in an electride, count as an atom's unless the density has a maximum there."], "structure": {"cell": {"a": 3.441, "c": 11.989}, "sites": [["Sc", "1a", 0, 0, 0], ["Sc", "1a", 0, 0, 0.2911], ["Sc", "1b", "1/3", "2/3", 0.493], ["Zr", "1b", "1/3", "2/3", 0.7932], ["C", "1c", "2/3", "1/3", 0.3944], ["C", "1c", "2/3", "1/3", 0.893], ["S", "1a", 0, 0, 0.6448], ["S", "1b", "1/3", "2/3", 0.1442]], "relaxed_in": "r²SCAN", "starting_structure": "a calculated one from the Open Quantum Materials Database"}, "values": {"mean_charges_e": {"Sc": 1.75, "Zr": 1.93, "C": -2.18, "S": -1.4}, "mean_basin_volumes_Å3": {"Sc": 9.8, "Zr": 12.4, "C": 17.4, "S": 23.0}}, "ground_state": {"method": "r²SCAN", "program": "our DFT code", "energy_above_hull_meV_per_atom": 37, "magnetic_order": "none"}, "run_times": {"this_property": ["Our DFT code, r²SCAN single point with Bader charges (8 atoms, 882 k-points): 19 s on 4 vCPUs (AMD EPYC)."]}}